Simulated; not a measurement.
{"material": "amorphous SiO₂/largely crystalline HfO₂ with an oxide layer of 75% Al and 25% Sc", "family": "dipole layers between amorphous silica and largely crystalline hafnia", "design": {"dopant": "Sc", "codopant": "Al", "share": 75}, "added_cations_1e14_per_cm2": {"Al": 5.44, "Sc": 1.81}, "method": "Learned potentials made this structure. NEP89 quenched the two films, and PET-MAD relaxed them, and then, with every mass set to 25 u, melted the middle of the stack at 5000 K, held it at 3200 K for 4.5 ps, cooled it to 1400 K in 9 ps and then to 100 K, and relaxed it. r²SCAN at 500 eV (PAW, Γ point, dipole correction) then relaxed it for up to 12 steps, towards 0.12 eV/Å. Atoms tagged 0 stayed where the potentials put them, and those tagged 2 moved as one body. The undoped stacks' and crystalline oxides' values were calculated beforehand in the DFT code, with the same PAW files. A threshold shift is the vacuum step of a blank, which is the same stack with a layer of HfO₂, less this stack's.", "check_against_measurements": "This method missed its check: for six elements, differences between mean shifts were 0.32 V off, where 0.25 was allowed and predicting no change gives 0.44. That supports a large change's direction, and not its size. The other quantities are unchecked. Measured with Al alone, in other stacks: +40 mV for each 10¹⁴/cm² (Suarez-Segovia et al., IEEE Electron Device Letters), and +0.12 V for 0.56 nm of its oxide (Zheng et al., IEEE Transactions on Electron Devices, 2022). Measured with Sc alone, in other stacks: −0.05 V for a whole film of its oxide, with fixed charge taken out (Adachi et al., ECS Transactions 11(4), 157, 2007).", "limits": "There is no silicon channel, gate metal or fixed charge, and the layer was put at the interface by hand. The potentials have no explicit long-range electrostatics. PET-MAD's energies favour large dipoles more than r²SCAN's do, so it probably exaggerates differences between layers. The slab's free faces can set its gap. The melt's height is fixed by an assumed volume for each oxide, which the added thickness mostly repeats.", "note": "This is one small glass. Its step scatters from glass to glass by 0.6 to 1.2 V, depending on the layer, so only the mean of many is a prediction. A state's shares are as the DFT code divides it among the atoms, and another division would give other shares.", "zero_of_the_shifts": "The blank only adds HfO₂ to HfO₂, which should shift nothing, yet its vacuum step lies 0.26 ± 0.05 V from that of the stack with no layer, for an unknown cause. So the zero of these shifts is unsure by about that much, and those from the blank were mostly more negative than the measured ones.", "threshold_shift_of_all_cells_V": {"mean": 0.098, "standard_error": 0.076, "cells": 128, "mean_from_the_stack_with_no_layer": 0.363}, "r2SCAN": {"vacuum_step_hafnia_less_silica_eV": -1.866, "slab_gap_eV": 4.125, "highest_filled_state_shares": {"Si": 0.03, "O": 0.95, "Hf": 0.0, "Al": 0.0, "Sc": 0.02}, "lowest_empty_state_shares": {"Si": 0.0, "O": 0.39, "Hf": 0.6, "Al": 0.0, "Sc": 0.0}, "threshold_shift_V": -0.536, "largest_force_left_eV_per_angstrom": 0.148, "dopants": {"Al": {"effective_coordination_number": 4.23, "oxygen_bond_angstrom": 1.802, "share_of_its_oxygens_on_Si": 0.25, "share_of_its_oxygens_on_Hf": 0.7}, "Sc": {"effective_coordination_number": 4.76, "oxygen_bond_angstrom": 2.069, "share_of_its_oxygens_on_Si": 0.5, "share_of_its_oxygens_on_Hf": 0.5}}, "Si_O_Si_bridges": 42, "oxygens_on_one_Si": 12, "O_O_bonds": 0}, "structure_from_the_learned_potentials": {"cell_angstrom": [10.5, 10.5, 29.0], "elements": "Si O O O O O Si Si Si O O Si O O O O Si O Si O O Si Si O O O Si O O Si O O Si Si O Si O Si O O Si Si Si O O O O O Si O O O O O O O O O Si O O O Si O Si O Si O O O Si O Hf Hf Hf O O O O O O O O O O O O Hf Hf Hf O O Hf Hf Hf O Hf Hf O Hf Hf O O O O O Hf O O O Hf Hf O Hf O O O Hf O Hf O O O O O O O O Hf O O O O O O Hf Hf Hf O Hf O O O O O O O O Al Al O O O O O O Sc O Al Sc O Al Al Al", "tags": "11100010111010010101100000010100011110001100100101010010101101101001010122221122211221111112112221212121112211112111221221111222221221212221112211111111111111111111", "positions_angstrom": [[9.735, 5.151, 11.49], [9.02, 5.325, 10.067], [4.466, 0.099, 10.491], [1.648, 9.165, 5.848], [3.771, 7.743, 5.47], [7.476, 1.032, 6.111], [9.789, 2.909, 13.343], [8.667, 5.42, 8.524], [5.712, 8.801, 13.745], [3.572, 5.623, 15.179], [5.994, 6.7, 11.161], [5.131, 8.196, 6.257], [0.107, 9.692, 12.733], [7.151, 5.95, 8.405], [3.136, 3.356, 7.414], [4.923, 8.748, 12.345], [9.757, 3.975, 6.502], [6.108, 4.112, 11.009], [4.71, 3.02, 7.386], [9.523, 3.585, 11.869], [1.99, 4.088, 9.716], [0.182, 9.459, 6.464], [2.316, 7.725, 6.167], [6.136, 0.165, 8.134], [9.752, 8.157, 6.127], [8.655, 4.036, 7.691], [6.038, 0.501, 6.574], [2.255, 0.502, 11.699], [9.465, 2.635, 5.697], [2.217, 4.743, 11.19], [4.958, 1.707, 6.448], [1.26, 6.576, 5.748], [10.224, 6.617, 6.312], [3.81, 0.879, 11.808], [4.278, 2.409, 11.416], [5.573, 2.689, 10.462], [6.556, 7.44, 14.033], [5.891, 5.716, 7.416], [1.317, 1.88, 8.715], [0.708, 3.971, 7.219], [5.946, 0.084, 9.747], [5.235, 5.355, 11.582], [0.189, 0.71, 8.874], [9.818, 6.382, 7.884], [9.353, 8.05, 14.458], [0.458, 9.828, 8.04], [9.933, 0.17, 5.748], [6.618, 1.423, 10.445], [9.016, 1.282, 6.465], [2.402, 4.014, 12.627], [6.062, 6.858, 6.242], [10.468, 0.472, 10.455], [9.345, 1.273, 8.085], [4.539, 5.926, 8.307], [3.903, 7.862, 10.098], [2.402, 7.455, 7.777], [9.138, 6.046, 12.666], [9.585, 5.311, 5.574], [0.654, 0.498, 11.944], [3.705, 5.422, 11.024], [4.741, 8.423, 7.828], [4.266, 0.764, 13.368], [10.368, 9.298, 14.302], [5.104, 2.772, 8.93], [5.307, 8.145, 10.894], [5.697, 9.625, 5.751], [1.774, 3.389, 8.284], [0.843, 5.603, 11.378], [5.662, 4.224, 6.816], [4.494, 8.375, 14.853], [3.788, 7.325, 8.584], [6.433, 9.091, 10.185], [4.421, 4.496, 23.09], [7.921, 9.748, 23.108], [6.17, 1.831, 21.993], [7.921, 0.716, 21.716], [2.617, 7.344, 19.923], [4.735, 4.401, 17.618], [6.172, 8.454, 23.477], [4.422, 3.243, 21.505], [7.924, 8.498, 21.522], [1.636, 9.387, 17.544], [6.244, 9.834, 19.389], [6.168, 5.643, 23.522], [6.167, 0.397, 23.529], [8.104, 1.683, 17.866], [6.236, 2.026, 19.703], [2.873, 9.113, 15.954], [4.366, 8.553, 19.366], [6.075, 5.923, 18.186], [6.113, 7.329, 19.814], [4.421, 0.715, 21.708], [9.507, 6.078, 18.09], [1.135, 3.392, 19.317], [4.42, 9.75, 23.105], [0.92, 0.717, 21.708], [0.92, 4.497, 23.095], [7.882, 3.323, 19.368], [4.423, 8.495, 21.521], [6.126, 0.665, 17.823], [7.919, 4.496, 23.093], [1.344, 8.756, 14.802], [2.671, 0.4, 23.526], [8.464, 2.211, 14.017], [9.643, 9.85, 18.998], [6.113, 4.538, 19.749], [2.672, 7.086, 22.002], [9.667, 3.204, 23.468], [9.62, 2.081, 19.916], [10.397, 4.061, 14.305], [4.488, 3.337, 19.399], [0.97, 8.552, 19.332], [9.674, 8.456, 23.478], [7.917, 8.73, 19.428], [9.964, 4.476, 19.218], [5.879, 1.336, 15.809], [7.921, 5.971, 21.71], [9.67, 1.834, 21.997], [0.972, 6.842, 18.14], [9.672, 7.087, 22.003], [2.672, 5.644, 23.523], [2.684, 9.851, 19.739], [0.834, 1.666, 18.048], [9.625, 7.395, 19.84], [2.694, 2.054, 19.845], [2.672, 3.204, 23.46], [0.916, 3.244, 21.511], [9.672, 0.399, 23.53], [2.671, 1.833, 21.991], [7.92, 3.244, 21.508], [4.088, 6.916, 18.062], [9.67, 5.644, 23.523], [0.922, 5.969, 21.709], [2.019, 4.48, 17.461], [0.921, 8.494, 21.521], [7.777, 0.686, 15.091], [0.921, 9.751, 23.104], [6.171, 7.086, 22.001], [6.17, 3.202, 23.462], [2.684, 0.661, 18.207], [4.338, 9.718, 17.667], [7.858, 7.397, 17.946], [4.422, 5.969, 21.704], [2.671, 8.456, 23.475], [9.674, 10.476, 15.176], [4.359, 1.806, 17.981], [3.711, 3.128, 15.089], [5.048, 5.24, 13.239], [3.568, 4.368, 13.823], [4.287, 1.441, 14.993], [7.824, 4.786, 17.992], [2.771, 4.63, 19.753], [3.018, 0.544, 15.89], [9.275, 6.224, 16.136], [7.338, 9.794, 16.73], [6.2, 6.348, 16.202], [10.095, 6.01, 14.326], [0.341, 1.731, 12.927], [5.171, 6.486, 14.794], [7.81, 7.732, 15.808], [6.758, 10.002, 13.902], [2.55, 6.009, 18.598], [3.436, 4.322, 16.438], [9.69, 1.046, 18.482]]}, "structure_after_r2SCAN": {"cell_angstrom": [10.5, 10.5, 29.0], "elements": "Si O O O O O Si Si Si O O Si O O O O Si O Si O O Si Si O O O Si O O Si O O Si Si O Si O Si O O Si Si Si O O O O O Si O O O O O O O O O Si O O O Si O Si O Si O O O Si O Hf Hf Hf O O O O O O O O O O O O Hf Hf Hf O O Hf Hf Hf O Hf Hf O Hf Hf O O O O O Hf O O O Hf Hf O Hf O O O Hf O Hf O O O O O O O O Hf O O O O O O Hf Hf Hf O Hf O O O O O O O O Al Al O O O O O O Sc O Al Sc O Al Al Al", "tags": "11100010111010010101100000010100011110001100100101010010101101101001010122221122211221111112112221212121112211112111221221111222221221212221112211111111111111111111", "positions_angstrom": [[9.652, 4.979, 11.505], [9.046, 5.231, 10.051], [4.447, 0.014, 10.409], [1.648, 9.165, 5.848], [3.771, 7.743, 5.47], [7.476, 1.032, 6.111], [9.756, 2.763, 13.341], [8.667, 5.42, 8.524], [5.81, 8.52, 13.727], [3.527, 5.262, 15.03], [5.973, 6.583, 11.1], [5.131, 8.196, 6.257], [0.122, 9.577, 12.709], [7.151, 5.95, 8.405], [3.136, 3.356, 7.414], [5.059, 8.667, 12.318], [9.757, 3.975, 6.502], [6.123, 4.03, 10.944], [4.71, 3.02, 7.386], [9.406, 3.408, 11.864], [1.911, 4.142, 9.685], [0.182, 9.459, 6.464], [2.316, 7.725, 6.167], [6.136, 0.165, 8.134], [9.752, 8.157, 6.127], [8.655, 4.036, 7.691], [6.038, 0.501, 6.574], [2.259, 0.416, 11.691], [9.465, 2.635, 5.697], [2.166, 4.653, 11.195], [4.958, 1.707, 6.448], [1.26, 6.576, 5.748], [10.224, 6.617, 6.312], [3.825, 0.76, 11.75], [4.31, 2.305, 11.417], [5.591, 2.597, 10.439], [6.558, 7.094, 13.888], [5.891, 5.716, 7.416], [1.317, 1.88, 8.715], [0.708, 3.971, 7.219], [5.946, 0.002, 9.721], [5.211, 5.239, 11.506], [0.189, 0.71, 8.874], [9.818, 6.382, 7.884], [9.274, 7.873, 14.325], [0.458, 9.828, 8.04], [9.933, 0.17, 5.748], [6.619, 1.326, 10.443], [9.016, 1.282, 6.465], [2.373, 3.76, 12.518], [6.062, 6.858, 6.242], [10.47, 0.432, 10.449], [9.345, 1.273, 8.085], [4.539, 5.926, 8.307], [3.903, 7.823, 10.111], [2.402, 7.455, 7.777], [9.022, 5.866, 12.662], [9.585, 5.311, 5.574], [0.657, 0.4, 11.933], [3.649, 5.358, 11.039], [4.741, 8.423, 7.828], [4.37, 0.535, 13.253], [10.353, 9.053, 14.23], [5.104, 2.772, 8.93], [5.342, 8.052, 10.858], [5.697, 9.625, 5.751], [1.774, 3.389, 8.284], [0.774, 5.451, 11.531], [5.662, 4.224, 6.816], [4.508, 8.0, 14.723], [3.788, 7.325, 8.584], [6.443, 9.004, 10.124], [4.365, 3.985, 22.816], [7.865, 9.238, 22.834], [6.115, 1.321, 21.72], [7.865, 0.206, 21.442], [2.559, 6.848, 19.673], [4.691, 3.94, 17.395], [6.116, 7.943, 23.204], [4.366, 2.732, 21.231], [7.868, 7.987, 21.249], [1.597, 8.905, 17.311], [6.097, 9.328, 19.315], [6.113, 5.133, 23.249], [6.112, -0.113, 23.256], [8.181, 1.223, 17.381], [6.245, 1.511, 19.372], [2.843, 8.681, 15.747], [4.306, 8.049, 19.139], [6.055, 5.436, 17.948], [6.04, 6.818, 19.549], [4.365, 0.205, 21.434], [9.454, 5.596, 17.859], [1.098, 2.934, 19.049], [4.364, 9.24, 22.831], [0.864, 0.206, 21.435], [0.865, 3.987, 22.822], [7.872, 2.851, 19.083], [4.367, 7.985, 21.248], [5.975, 0.135, 17.724], [7.863, 3.985, 22.82], [1.283, 8.287, 14.61], [2.615, -0.111, 23.252], [8.492, 1.997, 14.092], [9.639, 9.37, 18.748], [6.106, 4.018, 19.504], [2.616, 6.575, 21.729], [9.611, 2.693, 23.195], [9.506, 1.535, 19.619], [10.396, 3.933, 14.242], [4.434, 2.88, 19.148], [0.895, 8.059, 19.081], [9.618, 7.946, 23.205], [7.834, 8.303, 19.076], [9.889, 3.966, 19.004], [5.875, 0.922, 15.768], [7.865, 5.461, 21.436], [9.614, 1.324, 21.724], [0.926, 6.333, 17.908], [9.616, 6.576, 21.73], [2.617, 5.134, 23.249], [2.611, 9.364, 19.512], [0.799, 1.214, 17.791], [9.557, 6.921, 19.562], [2.617, 1.583, 19.604], [2.616, 2.694, 23.187], [0.86, 2.733, 21.238], [9.616, -0.111, 23.256], [2.615, 1.322, 21.718], [7.864, 2.734, 21.234], [4.023, 6.449, 17.799], [9.615, 5.134, 23.25], [0.866, 5.458, 21.435], [1.969, 3.993, 17.251], [0.865, 7.984, 21.248], [7.912, 0.527, 15.257], [0.865, 9.24, 22.83], [6.116, 6.576, 21.728], [6.114, 2.691, 23.189], [2.601, 0.19, 18.002], [4.296, 9.272, 17.46], [7.794, 6.839, 17.748], [4.366, 5.458, 21.431], [2.615, 7.946, 23.202], [9.764, 10.197, 15.236], [4.247, 1.35, 17.774], [3.734, 2.759, 14.914], [5.044, 4.98, 13.14], [3.592, 4.023, 13.671], [4.315, 1.077, 14.904], [7.797, 4.278, 17.687], [2.736, 4.159, 19.52], [3.003, 0.103, 15.67], [9.289, 5.952, 15.93], [7.352, 9.244, 16.94], [6.178, 5.935, 16.005], [10.211, 5.913, 14.169], [0.325, 1.61, 12.928], [5.149, 6.14, 14.626], [7.771, 7.371, 15.653], [6.877, 9.627, 14.166], [2.505, 5.542, 18.364], [3.388, 3.928, 16.234], [9.676, 0.544, 18.159]]}, "run_times": ["melt and quench of 2 cells with the learned potential PET-MAD, 64 runs (164 atoms): 2,439 to 7,395 s each on 4 vCPUs (AMD EPYC, Intel Xeon).", "r²SCAN relaxation, 128 runs (164 atoms): 96 to 941 s each on 16 vCPUs (AMD EPYC, Intel Xeon).", "HSE06 single point, 4 runs (164 atoms): 360 to 808 s each on 16 vCPUs (AMD EPYC, Intel Xeon)."]}